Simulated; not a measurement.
{"formula": "Rb2HgHCl5", "space_group": "Cmc2_1", "property": "orbital make-up of the electronic states", "method": {"name": "r²SCAN+rVV10, with Löwdin's projections of the states", "program": "our DFT code", "known_error": "In our tests on 61 crystals, our DFT code and VASP agreed within 0.05 eV on a centre and 1 point on a share nine times in ten, but another choice of orbitals often changes a share by 10 to 60% of itself, and typically moves a centre by 0.1 eV, or by 0.3 for an early metal's d and 0.7 for a metal's p."}, "notes": ["Our DFT code projects the states on free atoms' orbitals, made orthogonal by Löwdin's method, and our own script averages over energy, so counts and shares are approximate.", "A shell's centre is the mean energy of the middle 80% of its filled states, over all its element's atoms, and its marks are the means around their 10% and 90% points. Its count includes its share of the bonds, so a formally empty shell has one too.", "Energies are from the valence-band top, and states are counted down to −12 eV, or −17 for Rb 4p, Hg 5d and Cl 3p. A shell may have gaps between its marks, so its centre is a mean and needn't be a level. Weight in a distant band can pull a mark far out, and the centre too.", "The shares of the highest filled and the lowest empty state are means over any states that are degenerate with them. Those within 0.3 eV can differ, since a flatter band nearby can outweigh that state.", "These states are calculated without spin–orbit coupling, which would split Hg 5d and Rb 4p.", "The remaining notes are on the crystal's structure and ground state.", "The gap of a halide in r²SCAN+rVV10 is typically 25 to 35% too narrow, by our tests."], "caution": "Some of these results are doubtful; see the notes after them.", "structure": {"cell": {"a": 4.447, "b": 16.781, "c": 13.131}, "sites": [["Rb", "4a", 0, 0.1295, 0], ["Rb", "4a", 0, 0.1315, 0.3423], ["Hg", "4a", 0, 0.1667, 0.6542], ["H", "4a", 0, 0.4271, 0.3524], ["Cl", "4a", 0, 0.0246, 0.6672], ["Cl", "4a", 0, 0.3123, 0.6693], ["Cl", "4a", 0, 0.32, 0.0173], ["Cl", "4a", 0, 0.3244, 0.3145], ["Cl", "4a", 0, 0.4975, 0.4088]], "relaxed_in": "r²SCAN+rVV10", "starting_structure": "a calculated one from the Alexandria database"}, "values": {"filled_shells": {"Rb 4p": {"electrons_per_atom": 6.0, "centre_eV": -8.73, "lower_mark_eV": -8.8, "upper_mark_eV": -8.7}, "Hg 5d": {"electrons_per_atom": 9.9, "centre_eV": -4.95, "lower_mark_eV": -5.6, "upper_mark_eV": -3.4}, "H 1s": {"electrons_per_atom": 0.5, "centre_eV": -5.36, "lower_mark_eV": -5.4, "upper_mark_eV": -4.7}, "Cl 3p": {"electrons_per_atom": 5.6, "centre_eV": -1.33, "lower_mark_eV": -3.7, "upper_mark_eV": -0.3}}, "shares_within_0.3_eV_of_the_valence_band_top_percent": {"Cl 3p": 84, "Hg 5d": 12, "the rest": 3}, "shares_within_0.3_eV_of_the_conduction_band_bottom_percent": {"Cl 3p": 29, "Hg 5d": 2, "the rest": 69}, "shares_of_the_highest_filled_state_percent": {"Cl 3p": 84, "Hg 5d": 13, "the rest": 3}, "shares_of_the_lowest_empty_state_percent": {"Cl 3p": 25, "Hg 5d": 2, "the rest": 72}}, "ground_state": {"method": "r²SCAN+rVV10", "program": "our DFT code", "energy_above_hull_meV_per_atom": 29, "magnetic_order": "none"}, "notes_on_the_results": {"notes": ["The highest energy at which Rb 4p holds most of the states is −8.61 eV, and the next band begins 2.90 eV above that.", "The rest of the states lies in shells that aren't named, such as most elements' outer s, or in no orbital, as between the atoms. At the conduction-band bottom it is so large that the named shells are a poor description. Most metals' empty p shells aren't projected on, so their neighbours' counts and shares take in part of that weight."]}, "run_times": {"this_property": ["Our DFT code, r²SCAN+rVV10 single point with density of states (18 atoms, 108 k-points, 845-point k-mesh for the density of states): 2.3 min on 16 vCPUs (Intel Xeon)."]}}